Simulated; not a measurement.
{"formula": "CsNbBr6", "space_group": "C2/c", "property": "electric field gradients and quadrupole couplings", "method": {"name": "r²SCAN+rVV10", "program": "dft", "known_error": "In our tests on 74 crystals, 83 quadrupole couplings of various elements lay typically 10% from the measured ones, and within 25% four times in five, though small ones can be far off."}, "notes": ["The gradients are for atoms at rest. Vzz is the tensor's principal value of largest size. A coupling is the size of eQVzz/h, for the isotope's tabulated quadrupole moment Q (Stone, IAEA, INDC(NDS)-0833, 2021). A site's number counts its element's sites in the structure's order.", "The remaining notes are on the crystal's structure and ground state.", "The gap of a halide in r²SCAN+rVV10 is typically 25 to 35% too narrow, by our tests."], "values": {"sites": {"Cs": {"Vzz_1e21_V_per_m2": -0.46, "asymmetry": 0.04, "isotope": "133Cs", "quadrupole_coupling_size_MHz": 0.038, "highest_NQR_line_MHz": 0.008}, "Nb": {"Vzz_1e21_V_per_m2": -0.49, "asymmetry": 0.78, "isotope": "93Nb", "quadrupole_coupling_size_MHz": 3.78, "highest_NQR_line_MHz": 0.599}, "Br1": {"Vzz_1e21_V_per_m2": 18.5, "asymmetry": 0.07, "Vzz_axis": "towards a neighbouring Nb", "isotope": "79Br", "quadrupole_coupling_size_MHz": 138, "highest_NQR_line_MHz": 69.1}, "Br2": {"Vzz_1e21_V_per_m2": 16.7, "asymmetry": 0.08, "Vzz_axis": "towards a neighbouring Nb", "isotope": "79Br", "quadrupole_coupling_size_MHz": 125, "highest_NQR_line_MHz": 62.4}, "Br3": {"Vzz_1e21_V_per_m2": 17.5, "asymmetry": 0.18, "Vzz_axis": "towards a neighbouring Nb", "isotope": "79Br", "quadrupole_coupling_size_MHz": 131, "highest_NQR_line_MHz": 65.8}}}, "structure": {"cell": {"a": 12.639, "b": 6.553, "c": 12.782, "beta": 101.41}, "sites": [["Cs", "4e", 0, 0.0955, 0.25], ["Nb", "4c", 0.25, 0.25, 0], ["Br", "8f", 0.0762, 0.4002, 0.8956], ["Br", "8f", 0.1486, 0.0655, 0.5365], ["Br", "8f", 0.2136, 0.4148, 0.1684]], "relaxed_in": "r²SCAN+rVV10", "starting_structure": "a calculated one from the Alexandria database"}, "ground_state": {"method": "r²SCAN+rVV10", "program": "dft", "energy_above_hull_meV_per_atom": 0, "magnetic_order": "none"}, "notes_on_the_results": {"notes": ["By Löwdin's projections, Br1's p orbital along the axis of Vzz holds 1.65 electrons, and the two across it 1.81 each on average; Br2's p orbital along the axis of Vzz holds 1.66 electrons, and the two across it 1.79 each on average; Br3's p orbital along the axis of Vzz holds 1.66 electrons, and the two across it 1.80 each on average. These counts move charge from anions to cations, so they compare only between sites with like neighbours, and to about 0.03 electron. In our tests an imbalance of under 0.2 electron followed the gradient poorly."]}, "run_times": {"this_property": ["r²SCAN+rVV10 single point with electric field gradients (16 atoms, 72 k-points): 14 s on 16 vCPUs (Intel Xeon).", "r²SCAN+rVV10 single point (16 atoms, 72 k-points): 29 s on 16 vCPUs (Intel Xeon).", "Together these used 11 vCPU-minutes."]}}